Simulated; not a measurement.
{"subject": "a clean grain boundary", "material": "W (bcc)", "boundary": "Σ3 (11 11 -4)/(1 1 16)[1-10] asymmetric tilt boundary", "method": "Plane-wave PAW DFT in our DFT code, at 0 K, without vibrations or spin–orbit coupling. The cell is a periodic bicrystal of 148 atoms, with two equivalent boundaries about 15 Å apart. r²SCAN relaxed its atoms (to 0.01 eV/Å, from a shaken start in place of the program's test for saddles) and its third vector, with the other two held at r²SCAN's bulk lattice. The boundary's energy is the bicrystal's excess over the perfect crystal, on the same k-points in the plane. The work of separation is the energy to part one boundary into two faces in the same repeat, so it has no plastic work and no larger reconstruction. The faces are as the cut leaves them, and may keep part of the boundary. r²SCAN relaxed the faces on a coarser mesh, and their energy is on the bicrystal's. The values in PBEsol and RPBE are single points on r²SCAN's structures, scaled evenly to each method's own bulk volume. The bicrystal's mesh has 40 k-points, a Gaussian smearing of 0.15 eV is extrapolated to none, and the smooth cutoff's middle is 450 eV in r²SCAN, 450 eV in PBEsol and 450 eV in RPBE. The search for lower electronic states was on for these energies.", "search": "Potentials only proposed the structures. 2,660 trials, many with annealing, varied the grains' slide and the boundary's number of atoms, in one coincidence cell alone. Most ran on the learned potential NEP89, and the learned potential PET-MAD ranked the best. The first two searches, which were independent, ended on the same energy. r²SCAN relaxed 3 candidates, and this is the lowest that ended soundly, or the simplest within 0.003 J/m² plus 0.7% of it. The cut is the weakest that the potential found among 114 flat and wavy ones, with the two weakest compared in r²SCAN.", "lab_check": "This sort missed its lab check, of clean boundaries in metals. The median of three of our higher-energy boundaries stood for a polycrystal. The energies were measured hot, and ours are at 0 K. Works of separation are unchecked.", "our_tests": "These are of samples from all our crystals. Of 62 boundaries searched again, about three times as long and from other seeds, 4 fell by 3 to 5% in energy and no other by over 1%. In 30, grains 1.7 times as thick changed the energy by 1.3% on average (at most 6.5%), and the excess volume by 0.03 Å (10% of its mean). Relaxing 13 again, with no symmetry and the program's own tolerances and test for saddles, left 12 within 0.5%, while one grain of the other transformed. On six, VASP's r²SCAN was within 3% of our DFT code's in the work of separation, and in the energy within 4%, or 0.003 J/m² for a twin of 0.02.", "geometry": {"disorientation_deg": 60.0, "lower_grain's_directions": {"x": "[1-10]", "y": "[-2 -2 -11]"}, "r²SCAN_lattice_constants_A": [3.169, 3.169, 3.169], "in_series": ["the misorientation of the (111) twin, on other planes through [1-10], at 49.7° (the plane's inclination to (111))"]}, "boundary_energy_J_m2": {"r²SCAN": 1.907, "PBEsol": 1.803, "RPBE": 1.674}, "work_of_separation_J_m2": {"r²SCAN": 6.16, "PBEsol": 6.35, "RPBE": 5.4}, "agreement": "The methods agree on the sign of the boundary's energy, and span 12% of r²SCAN's value. The methods agree on the sign of the work of separation, and span 15% of r²SCAN's value.", "r²SCAN_plain_faces": {"about": "r²SCAN relaxed the perfect crystal's slab, 14 Å thick or more and in its smallest repeat, at the flat cut on this plane that the potential found weakest. Where the grains' planes differ, it's the mean of their two slabs. The work to those faces is the work of that cleaving less the boundary's energy.", "work_of_cleaving_the_perfect_crystal_J_m2": 8.06, "work_of_separation_to_those_faces_J_m2": 6.15}, "r²SCAN_form": {"about": "A bond joins atoms within 3.83 Å. An atom is disturbed if its nearest shells, of twelve or more atoms, lie, as a root mean square, over a tenth of the shortest bond from their places in either grain. A hole's radius is the distance from its middle to the nearest nucleus. Counts are for one boundary.", "excess_volume_A3_per_A2": 0.21, "repeat_in_coincidence_cells": 1, "repeat's_area_A2": 80.7, "the_boundary's_plane_is": "no mirror or glide plane", "disturbed_atoms_per_nm2": 31.0, "net_bonds_missing_per_nm2": 14.9, "bonds_cut_in_separation_per_nm2": 48.4, "shortest_distances_A": {"bicrystal": {"W–W": 2.51}, "bulk": {"W–W": 2.74}}, "roomiest_hole's_radius_A": {"bicrystal": 2.16, "bulk": 1.77}}, "r²SCAN_sites": {"about": "The 12 most disturbed of the boundary's unlike sites, and then the bulk's.", "columns": ["element", "height_over_the_boundary_A", "in_each_repeat", "bonds", "shortest_bond_A", "mean_bond_A", "voronoi_volume_A3", "bader_charge_e"], "rows": [["W", 0.51, 1, 11, 2.51, 2.8, 15.7, -0.22], ["W", -0.05, 1, 12, 2.54, 2.85, 15.7, -0.13], ["W", -0.64, 1, 12, 2.54, 2.85, 15.7, -0.12], ["W", -1.17, 1, 12, 2.51, 2.85, 15.8, -0.14], ["W", 1.05, 1, 13, 2.54, 2.89, 15.7, -0.06], ["W", 1.62, 1, 13, 2.54, 2.89, 15.7, -0.06], ["W", -1.73, 1, 12, 2.55, 2.86, 15.9, -0.15], ["W", -2.3, 1, 12, 2.55, 2.86, 16.0, -0.16], ["W", -0.21, 1, 14, 2.72, 2.94, 16.4, 0.06], ["W", -0.81, 1, 14, 2.72, 2.94, 16.3, 0.06], ["W", 0.45, 1, 14, 2.75, 3.01, 18.1, 0.13], ["W", 1.04, 1, 14, 2.75, 3.01, 18.1, 0.11], ["W", "bulk", null, 14, 2.74, 2.93, 15.9, 0.0]]}, "r²SCAN_other_forms": [{"repeat_in_coincidence_cells": 1, "boundary_energy_J_m2": 1.996, "excess_volume_A3_per_A2": 0.21}, {"repeat_in_coincidence_cells": 1, "boundary_energy_J_m2": 2.022, "excess_volume_A3_per_A2": 0.21}], "r²SCAN_structure": {"about": "The relaxed bicrystal, in Cartesian Å. One boundary lies at z = 14.81, and the other at about 0.", "cell": [[4.482, 0.0, 0.0], [-2.241, 17.996, 0.0], [0.0, 5.064, 29.616]], "atoms": ["W 1.12 7.37 0.50", "W -1.12 9.23 0.65", "W 3.36 0.70 1.08", "W 1.12 10.69 1.13", "W 1.12 2.52 1.25", "W -1.12 12.13 1.61", "W 3.36 3.99 1.71", "W 1.12 13.79 1.82", "W 1.12 5.45 2.18", "W -1.12 15.29 2.29", "W 3.36 7.06 2.46", "W 1.12 16.76 2.75", "W 1.12 8.60 2.90", "W -1.12 18.36 3.05", "W -1.12 10.11 3.32", "W 3.36 1.91 3.49", "W 1.12 11.66 3.68", "W 1.12 3.42 3.89", "W -1.12 13.20 4.07", "W 3.36 4.96 4.27", "W 1.12 14.71 4.47", "W 1.12 6.49 4.68", "W -1.12 16.25 4.85", "W 3.36 8.02 5.06", "W 1.12 17.78 5.27", "W 1.12 9.56 5.45", "W 1.12 1.32 5.65", "W -1.12 11.09 5.85", "W 3.36 2.86 6.05", "W 1.12 12.62 6.24", "W 1.12 4.39 6.44", "W -1.12 14.17 6.64", "W 3.36 5.93 6.83", "W 1.12 15.70 7.03", "W 1.12 7.46 7.24", "W -1.12 17.23 7.42", "W 3.36 9.00 7.62", "W 1.12 18.76 7.83", "W 1.12 10.53 8.01", "W 1.12 2.30 8.22", "W -1.12 12.07 8.42", "W 3.36 3.83 8.61", "W 1.12 13.61 8.81", "W 1.12 5.37 9.01", "W -1.12 15.14 9.20", "W 3.36 6.91 9.40", "W 1.12 16.68 9.60", "W 1.12 8.44 9.80", "W -1.12 18.21 9.98", "W 3.36 9.98 10.19", "W 1.12 19.74 10.40", "W 1.12 11.51 10.57", "W 1.12 3.28 10.78", "W -1.12 13.04 10.98", "W 3.36 4.79 11.18", "W 1.12 14.58 11.36", "W 1.12 6.33 11.57", "W -1.12 16.09 11.76", "W 3.36 7.89 11.93", "W 1.12 17.63 12.20", "W 1.12 9.39 12.35", "W -1.12 19.23 12.50", "W 3.36 10.93 12.79", "W 3.36 2.71 12.96", "W 1.12 12.54 13.07", "W 1.12 4.21 13.43", "W -1.12 14.01 13.54", "W 3.36 5.87 13.64", "W 1.12 15.47 14.00", "W 1.12 7.31 14.12", "W -1.12 17.30 14.17", "W 3.36 8.77 14.60", "W 1.12 10.62 14.75", "W -1.12 19.96 15.25", "W 3.36 4.01 15.32", "W 1.12 17.70 15.59", "W 1.12 13.26 15.85", "W -1.12 15.40 15.85", "W 3.36 11.02 16.17", "W 1.12 8.71 16.43", "W 3.36 6.55 16.44", "W 1.12 4.28 16.73", "W 1.12 20.00 16.92", "W -1.12 17.83 17.12", "W 1.12 15.58 17.31", "W -1.12 13.33 17.49", "W 1.12 11.13 17.71", "W 3.36 8.89 17.89", "W 1.12 6.63 18.06", "W 3.36 4.43 18.29", "W -1.12 20.19 18.49", "W 1.12 17.95 18.71", "W -1.12 15.72 18.91", "W 1.12 13.49 19.09", "W 3.36 11.26 19.29", "W 1.12 9.03 19.48", "W 3.36 6.79 19.66", "W 1.12 4.56 19.86", "W 1.12 20.33 20.06", "W -1.12 18.09 20.28", "W 1.12 15.86 20.47", "W -1.12 13.62 20.65", "W 1.12 11.39 20.86", "W 3.36 9.16 21.05", "W 1.12 6.92 21.23", "W 3.36 4.70 21.44", "W -1.12 20.46 21.65", "W 1.12 18.23 21.85", "W -1.12 16.00 22.05", "W 1.12 13.76 22.24", "W 3.36 11.53 22.43", "W 1.12 9.30 22.62", "W 3.36 7.06 22.82", "W 1.12 4.83 23.01", "W 1.12 20.60 23.22", "W -1.12 18.36 23.43", "W 1.12 16.14 23.63", "W -1.12 13.90 23.82", "W 1.12 11.67 24.01", "W 3.36 9.44 24.21", "W 1.12 7.20 24.40", "W 3.36 4.97 24.59", "W -1.12 20.73 24.81", "W 1.12 18.50 25.01", "W -1.12 16.27 25.20", "W 1.12 14.03 25.39", "W 3.36 11.80 25.58", "W 1.12 9.57 25.77", "W 3.36 7.34 25.96", "W 1.12 5.11 26.15", "W 1.12 20.87 26.37", "W -1.12 18.63 26.58", "W 1.12 16.43 26.81", "W -1.12 14.17 26.97", "W 1.12 11.93 27.16", "W 3.36 9.73 27.38", "W 1.12 7.48 27.55", "W 3.36 5.23 27.75", "W -1.12 21.06 27.95", "W 1.12 18.78 28.14", "W -1.12 16.51 28.43", "W 1.12 14.35 28.44", "W 3.36 12.05 28.70", "W 3.36 7.66 29.01", "W 1.12 9.81 29.02", "W 1.12 5.36 29.28", "W -1.12 19.06 29.55", "W 1.12 21.10 29.61"]}, "run_times": ["search for the boundary's low forms, on the learned potential NEP89 (in LAMMPS) and the learned potential PET-MAD, 2 runs: 868 to 967 s each on 16 vCPUs (AMD EPYC).", "r²SCAN relaxation of the bulk, in our DFT code (1 atoms): 18 s on 16 vCPUs (AMD EPYC).", "r²SCAN relaxation of one form of the boundary, with single points of it and of the perfect crystal, in our DFT code, 3 runs (146 to 149 atoms): 819 to 835 s each on 32 vCPUs (AMD EPYC 9755, Intel Xeon).", "r²SCAN single points of the bicrystal and the perfect crystal, in our DFT code, 3 runs (146 to 149 atoms): 3,262 to 8,697 s each on 32 vCPUs (AMD EPYC 9755, Intel Xeon).", "search for the weakest cut, on the learned potential PET-MAD (148 atoms): 130 s on 16 vCPUs (AMD EPYC).", "r²SCAN relaxation and single point of the cleaved cell, in our DFT code, 2 runs (148 atoms): 4,383 to 6,988 s each on 32 vCPUs (AMD EPYC 9755).", "PBEsol relaxation of the bulk, in our DFT code (1 atoms): 13 s on 16 vCPUs (AMD EPYC).", "PBEsol single points of the bicrystal and the perfect crystal, in our DFT code (148 atoms): 999 s on 32 vCPUs (AMD EPYC 9755).", "PBEsol single point of the cleaved cell, in our DFT code (148 atoms): 1,099 s on 32 vCPUs (Intel Xeon).", "RPBE relaxation of the bulk, in our DFT code (1 atoms): 14 s on 16 vCPUs (AMD EPYC).", "RPBE single points of the bicrystal and the perfect crystal, in our DFT code (148 atoms): 1,044 s on 32 vCPUs (AMD EPYC).", "RPBE single point of the cleaved cell, in our DFT code (148 atoms): 3,154 s on 32 vCPUs (Intel Xeon).", "search for the perfect crystal's weakest flat cut, on the learned potential PET-MAD (71 atoms): 56 s on 8 vCPUs (Intel Xeon).", "r²SCAN relaxation and single point of the cleaved cell, in our DFT code, 2 runs (71 atoms): 3,653 to 3,675 s each on 16 vCPUs (Intel Xeon)."]}